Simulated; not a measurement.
{"formula": "C15H14N4O", "space_group": "P2_1", "property": "Bader charges", "method": {"name": "r²SCAN+rVV10, with Bader's analysis of the density", "program": "our DFT code", "known_error": "In our tests on over 100 crystals, our DFT code's and VASP's mean charges of an element differed by 0.01 e in the median, and by about 0.3 e at most, in perchlorates, where our DFT code's match a calculation with all the electrons."}, "notes": ["Sites are numbered by element in the order of the structure's list, and are given only where an element's atoms differ by 0.05 e or more.", "A Bader charge is not an oxidation state: in a salt it's usually smaller, and in an alloy it also counts how the atoms share the space.", "Our own script averages the atoms' charges, and gives any maximum of the density on a bond between two like atoms of a non-metal or metalloid to those atoms.", "The remaining notes are on the crystal's structure and ground state.", "In a crystal of molecules, the gap in r²SCAN+rVV10 was typically 35 to 45% narrower than by G₀W₀ in our tests."], "caution": "The crystal's structure or ground state is in some doubt; see the notes after the results.", "structure": {"cell": {"a": 8.621, "b": 9.027, "c": 8.956, "beta": 110.04}, "sites": [["C", "2a", -0.0517, -0.0017, 0.6194], ["C", "2a", 0.0949, 0.5, 0.9902], ["C", "2a", 0.0047, 0.4636, 0.8349], ["C", "2a", 0.1223, 0.9009, -0.0738], ["C", "2a", 0.0312, 0.4698, 0.1111], ["C", "2a", 0.1497, 0.8925, 0.2063], ["C", "2a", 0.2098, 0.8631, 0.0822], ["C", "2a", 0.2329, 0.8548, 0.372], ["C", "2a", 0.3244, 0.2578, 0.7527], ["C", "2a", 0.3784, 0.7862, 0.4402], ["C", "2a", 0.4028, 0.3426, 0.6739], ["C", "2a", 0.3959, 0.1936, 0.1565], ["C", "2a", 0.3997, 0.2208, 0.3085], ["C", "2a", 0.5073, 0.6114, 0.3024], ["C", "2a", 0.4383, 0.702, 0.8342], ["H", "2a", -0.1336, 0.0567, 0.5162], ["H", "2a", 0.1763, 0.8793, 0.8357], ["H", "2a", 0.3295, 0.8129, 0.1064], ["H", "2a", 0.0541, 0.4912, 0.7418], ["H", "2a", -0.0418, 0.8815, 0.5905], ["H", "2a", -0.0711, 0.5484, 0.3427], ["H", "2a", 0.2142, 0.5532, 0.0206], ["H", "2a", 0.1677, 0.8815, 0.453], ["H", "2a", 0.2312, 0.2919, 0.8009], ["H", "2a", 0.2893, 0.1673, 0.0547], ["H", "2a", 0.3963, 0.4581, 0.6424], ["H", "2a", 0.3031, 0.2264, 0.359], ["H", "2a", 0.4325, 0.5182, 0.3114], ["H", "2a", 0.3885, 0.6836, -0.0722], ["O", "2a", 0.1244, 0.5124, 0.26], ["N", "2a", 0.3373, 0.7327, 0.6878], ["N", "2a", 0.3814, 0.1143, 0.7672], ["N", "2a", 0.4384, 0.7442, 0.6012], ["N", "2a", 0.4889, 0.7479, 0.3611]], "relaxed_in": "r²SCAN+rVV10", "starting_structure": "a measured one from the Crystallography Open Database"}, "values": {"mean_charges_e": {"C": 0.29, "H": 0.08, "O": -1.16, "N": -1.07}, "charges_of_unlike_sites_e": {"C1": 0.43, "C2": -0.01, "C3": -0.05, "C4": -0.03, "C5": 0.51, "C6": 0.02, "C7": -0.02, "C8": 0.07, "C9": 0.44, "C10": 0.74, "C11": 0.32, "C12": 0.0, "C13": 0.34, "C14": 1.03, "C15": 0.52, "H1": 0.06, "H2": 0.1, "H3": 0.05, "H4": 0.04, "H5": 0.03, "H6": 0.06, "H7": 0.06, "H8": 0.08, "H9": 0.08, "H10": 0.11, "H11": 0.12, "H12": 0.11, "H13": 0.13, "H14": 0.08, "N1": -0.73, "N2": -1.24, "N3": -0.92, "N4": -1.37}, "mean_basin_volumes_Å3": {"C": 10.6, "H": 6.4, "O": 14.1, "N": 13.2}}, "ground_state": {"method": "r²SCAN+rVV10", "program": "our DFT code", "energy_above_hull_meV_per_atom": 270, "magnetic_order": "none"}, "notes_on_the_results": {"notes": ["The basins leave out 4% of the cell, where the density is under 0.001 electrons per bohr³.", "The remaining notes are on the crystal's structure and ground state.", "The crystal's relaxation moved far from the starting structure.", "Its cell's a ends 17% longer than in the measured structure from which it began, which is beyond the usual error."]}, "run_times": {"this_property": ["Our DFT code, r²SCAN+rVV10 single point with Bader charges (68 atoms, 60 k-points): 55 s on 16 vCPUs (AMD EPYC)."]}}